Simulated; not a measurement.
{"formula": "TiAu6Al", "space_group": "C2/m", "property": "Mössbauer parameters", "of": {"nucleus": "197Au"}, "method": {"name": "r²SCAN", "program": "dft", "known_error": "Those of linear gold(I) were 11 to 38% too small, and those of square-planar gold(III) up to 1.9 mm/s off, most of all where the measured one is near zero. These runs use the DFT code's usual PAW data, as the ground state did."}, "notes": ["The hyperfine field rests on the calculated magnetic order, leaves out its orbital and dipolar parts, which can be as large, and isn't given as a value. It has hardly been tested at this nucleus, and may be several times off.", "Spin–orbit coupling is left out, which can move the gradients at and beside Au. In our tests it moved some heavy elements' by next to nothing, and Bi's in Bi₂Se₃ by over half.", "The gradients are those of the magnetic state, whose order, uneven filling of the orbitals or slight distortion can give a site a gradient or an asymmetry that the structure's symmetry forbids."], "caution": "The crystal's structure or ground state is in some doubt; see the notes after the results.", "values": {"sites": {"Au1": {"isomer_shift_mm_per_s": null, "quadrupole_splitting_mm_per_s": 0.91, "Vzz_1e21_V_per_m2": 8.3, "asymmetry": 0.45, "Vzz_axis": "at 68° to its shortest bond (to Al)", "contact_hyperfine_field_T": null}, "Au2": {"isomer_shift_mm_per_s": null, "quadrupole_splitting_mm_per_s": 0.4, "Vzz_1e21_V_per_m2": 3.73, "asymmetry": 0.37, "Vzz_axis": "at 39° to its shortest bond (to Ti)", "contact_hyperfine_field_T": null}, "Au3": {"isomer_shift_mm_per_s": null, "quadrupole_splitting_mm_per_s": 0.47, "Vzz_1e21_V_per_m2": 4.1, "asymmetry": 0.66, "Vzz_axis": "at 48° to its shortest bond (to Al)", "contact_hyperfine_field_T": null}}}, "structure": {"cell": {"a": 9.032, "b": 4.208, "c": 7.822, "beta": 115.17}, "sites": [["Ti", "2a", 0, 0, 0], ["Au", "4i", 0.2342, 0, 0.3708], ["Au", "4i", 0.2512, 0, 0.8733], ["Au", "4i", 0.4944, 0, 0.2539], ["Al", "2c", 0, 0, 0.5]], "relaxed_in": "r²SCAN", "starting_structure": "a calculated one from the Alexandria database"}, "ground_state": {"method": "r²SCAN", "program": "dft", "energy_above_hull_meV_per_atom": 57, "magnetic_order": "antiferromagnetic", "kind_of_order_is_decided_in_this_method": false}, "notes_on_the_results": {"notes": ["The parameters are for atoms at rest. Velocities are for the γ ray of 77.3 keV. The splitting has the sign of eQVzz, for the ground level's tabulated quadrupole moment Q of +547 mb (Stone, IAEA, INDC(NDS)-0833, 2021). A site's number counts its element's sites in the structure's order.", "At Au1 the isomer shift comes out as +1.20 mm/s.", "At Au1 the calculation gives a contact hyperfine field of size 0.3 T.", "At Au2 the isomer shift comes out as +1.54 mm/s.", "At Au2 the calculation gives a contact hyperfine field of size 0.8 T.", "At Au3 the isomer shift comes out as +1.06 mm/s.", "At Au3 the calculation gives a contact hyperfine field of size 1.5 T.", "By Löwdin's projections in the DFT code, Au1's d orbitals hold 9.68 electrons, and dxy + dx²−y² − (dxz + dyz)/2 − dz² is +0.02, with z along the axis of Vzz; Au2's d orbitals hold 9.66 electrons, and dxy + dx²−y² − (dxz + dyz)/2 − dz² is 0.00, with z along the axis of Vzz; Au3's d orbitals hold 9.68 electrons, and dxy + dx²−y² − (dxz + dyz)/2 − dz² is +0.01, with z along the axis of Vzz. These counts move charge from anions to cations, so they compare only between sites with like neighbours, and to about 0.03 electron. A positive imbalance makes Vzz more positive, but uneven p orbitals, which aren't counted, often outweigh it.", "The isomer shift is against a source in Pt, from the density at the nucleus by a straight line that is fitted to the measured shifts of 12 sites. It misses those by nearly a fifth of their range, so the shift isn't given as a value.", "The remaining notes are on the crystal's structure and ground state.", "The magnetic order is undecided, since the lowest states are too close to rank with confidence. Only some starts reach its moments, and DFT often gives such a metal moments that the real one lacks, so this one's may not be real."]}, "run_times": {"this_property": ["r²SCAN single point with electric field gradients (16 atoms, 756 k-points, spin-polarised): 16 min on 16 vCPUs (Intel Xeon).", "r²SCAN single point with electric field gradients on a coarser k-mesh as a check (16 atoms, 360 k-points, spin-polarised): 3.6 min on 16 vCPUs (Intel Xeon).", "r²SCAN single point (16 atoms, 360 k-points, spin-polarised): 4.7 min on 16 vCPUs (AMD EPYC).", "Together these used 6.6 vCPU-hours."]}}